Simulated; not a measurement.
{"formula": "CsPb2Br5", "space_group": "I4/mcm", "property": "relaxed structure and ground state", "method": {"name": "HSEsol", "program": "dft", "in_general": "The crystal is relaxed with density functional theory in a plane-wave PAW code, using HSEsol, a hybrid of PBEsol with a quarter of exact exchange at short range, with spin. DFT starts from a learned potential's guess (PET-MAD or PET-OMat) where that lies near the starting structure, and from the starting structure too where the guess goes far. A few collinear magnetic orders are tried wherever a moment survives, and the relaxation keeps the starting symmetry unless such an order lowers it. All this is at 0 K, for perfectly ordered crystals, without zero-point energy, spin–orbit coupling, a Hubbard U or long-range dispersion forces. Here r²SCAN relaxes each crystal first and searches its magnetic orders. HSEsol then relaxes it again on a coarser k-mesh, and its energy is corrected to the usual mesh by the change that r²SCAN shows between the two. In HSE06, where we tested it, that leaves an error of about 2 meV per atom in an insulator, and up to 20 in a metal. Where both functionals give a crystal no moments and a gap of over 0.15 eV, and r²SCAN shows that the coarser mesh displaces its structure, that is corrected in the same way.", "caveats": ["Spin–orbit coupling, which is left out, may narrow this gap. In our tests on 186 insulators with lead, pooled over methods from PBE and r²SCAN to hybrids and G₀W₀, it took 0.3 eV off the gap in the median, and up to 1.4.", "HSEsol keeps HSE06's screening length, which HSE06's authors chose partly by its agreement with 13 solids' measured band gaps, and this crystal may have been among them."]}, "structure": {"cell": {"a": 8.379, "c": 15.395}, "sites": [["Cs", "4a", 0, 0, 0.25], ["Pb", "8h", 0.1658, 0.6658, 0], ["Br", "4c", 0, 0, 0], ["Br", "16l", 0.1535, 0.6535, 0.3737]], "relaxed_in": "HSEsol", "starting_structure": "a calculated one from the Materials Project", "before_relaxation": {"space_group": "I4/mcm", "cell": {"a": 8.537, "c": 15.586}, "sites": [["Cs", "4a", 0, 0, 0.25], ["Pb", "8h", 0.1674, 0.6674, 0], ["Br", "4c", 0, 0, 0], ["Br", "16l", 0.1538, 0.6538, 0.3736]]}}, "values": {"volume_Å3_per_atom": 33.78, "density_g_per_cm3": 5.82, "formation_energy_eV_per_atom": -1.261, "band_gap_eV": 3.81, "least_direct_gap_eV": 4.09, "magnetic_order": "none"}, "notes_on_the_results": {"notes": ["Relaxed CsPb₂Br₅: space group I4/mcm, 16 atoms in the primitive cell, 33.78 Å³ per atom, 5.82 g/cm³", "Neighbours: Cs has 10 Br (8 at 3.70 and 2 at 3.85 Å). Pb has 8 Br (2 at 2.89, 2 at 3.13 and 4 at 3.31 Å). Br1 has 4 Pb at 3.13 Å and 2 Cs at 3.85 Å. Br2 has 3 Pb (1 at 2.89 and 2 at 3.31 Å) and 2 Cs at 3.70 Å. The shortest Pb–Pb distance is 3.93 Å.", "Formation energy: −1.261 eV per atom, from bcc Cs (space group Im-3m), fcc Pb (space group Fm-3m) and solid Br₂ (space group Cmce).", "Magnetism: no moments.", "r²SCAN had relaxed the crystal to 35.34 Å³ per atom.", "Band gap (HSEsol): 3.81 eV, indirect, from a point near k = (0.5, 0, 0) to the zone-boundary point k = (0, 0, 1). The least direct gap is 4.09 eV, at a point near k = (0.07, 0.07, 1). Spin–orbit coupling, which is left out, may narrow this gap. In our tests on 186 insulators with lead, pooled over methods from PBE and r²SCAN to hybrids and G₀W₀, it took 0.3 eV off the gap in the median, and up to 1.4. On this structure r²SCAN's gap is 3.46 eV, and its least direct gap is 3.72 eV. Here k is in the reciprocal axes of the conventional cell."]}, "run_times": {"this_calculation": ["The learned potential PET-MAD, first guess at the structure, which DFT may not use (16 atoms): 8 s on 4 vCPUs (AMD EPYC).", "r²SCAN single point, 3 runs (16 atoms): from 5 s (9 k-points) to 10 s (16 k-points, spin-polarised) on 4 vCPUs (AMD EPYC), summing to 24 s.", "r²SCAN relaxation (16 atoms, 16 k-points, 6 steps): 17 s on 4 vCPUs (AMD EPYC).", "r²SCAN relaxation (16 atoms, 75 k-points, 2 steps): 6 s on 16 vCPUs (AMD EPYC).", "HSEsol relaxation (16 atoms, 9 k-points, 7 steps): 4.9 min on 16 vCPUs (AMD EPYC).", "r²SCAN single point with band energies, 2 runs (16 atoms, 16 k-points): 25 s (bands at 31 k-points) and 29 s (bands at 38 k-points) on 16 vCPUs (Intel Xeon).", "r²SCAN single point with band energies, 2 runs (16 atoms, 16 k-points): 9 s (bands at 5 k-points) and 10 s (bands at 15 k-points) on 4 vCPUs (AMD EPYC).", "HSEsol single point with band energies (16 atoms, 16 k-points, bands at 2 k-points): 1.7 min on 16 vCPUs (Intel Xeon).", "Together these used 2.1 vCPU-hours."]}}